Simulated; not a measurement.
{"formula": "Cr2SeS2", "space_group": "Immm", "property": "electric field gradients and quadrupole couplings", "method": {"name": "r²SCAN", "program": "dft", "known_error": "In our tests on 74 crystals, none a known magnet or with a U, 83 quadrupole couplings lay typically 10% from the measured ones, but small ones can be far off, and in four salts with nearly degenerate d orbitals Fe's Mössbauer splittings were mostly 1.6 to 3 times too large."}, "notes": ["The gradients are for atoms at rest. Vzz is the tensor's principal value of largest size. A coupling is the size of eQVzz/h, for the isotope's tabulated quadrupole moment Q (Stone, IAEA, INDC(NDS)-0833, 2021).", "The gradients are those of the magnetic state, whose order, uneven filling of the orbitals or slight distortion can give a site a gradient or an asymmetry that the structure's symmetry forbids. Where it makes a site's atoms differ, the largest is given. An NQR line leaves out the hyperfine field of that order, which would split it.", "The remaining notes are on the crystal's structure and ground state.", "r²SCAN can choose the wrong magnetic order, or give one to a crystal that really has none."], "caution": "Some of these results are doubtful; see the notes after them.", "structure": {"cell": {"a": 3.529, "b": 4.752, "c": 11.324}, "sites": [["Cr", "4i", 0, 0, 0.1602], ["Se", "2b", 0, 0.5, 0.5], ["S", "4j", 0.5, 0, 0.3021]], "relaxed_in": "r²SCAN", "starting_structure": "a calculated one from the Alexandria database"}, "values": {"sites": {"Cr": {"Vzz_1e21_V_per_m2": -1.01, "asymmetry": 0.91, "isotope": "53Cr", "quadrupole_coupling_size_MHz": 3.67, "highest_NQR_line_MHz": 2.08}, "Se": {"Vzz_1e21_V_per_m2": -18.5, "asymmetry": 0.17}, "S": {"Vzz_1e21_V_per_m2": -1.62, "asymmetry": 0.75, "Vzz_axis": "along c", "isotope": "33S", "quadrupole_coupling_size_MHz": 2.71, "highest_NQR_line_MHz": 1.48}}}, "ground_state": {"method": "r²SCAN", "program": "dft", "energy_above_hull_meV_per_atom": 91, "magnetic_order": "antiferromagnetic"}, "notes_on_the_results": {"notes": ["By Löwdin's projections, S's p orbital along the axis of Vzz holds 1.57 electrons, and the two across it 1.54 each on average. These counts move charge from anions to cations, so they compare only between sites with like neighbours, and to about 0.03 electron. In our tests an imbalance of under 0.2 electron followed the gradient poorly.", "Where the asymmetry is near 1, Vzz's sign and axis say little.", "The remaining notes are on the crystal's structure and ground state.", "Without a U, the gap in r²SCAN of a compound with moments on an open d shell can be several times too narrow."]}, "run_times": {"this_property": ["r²SCAN single point with electric field gradients (10 atoms, 576 k-points, spin-polarised): 31 s on 16 vCPUs (AMD EPYC).", "r²SCAN single point (10 atoms, 576 k-points, spin-polarised): 47 s on 16 vCPUs (Intel Xeon).", "Together these used 21 vCPU-minutes."]}}